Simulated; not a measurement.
{"formula": "Ca2BiF", "space_group": "P2_1/c", "property": "point defect", "of": {"defect": "Li on Ca's site", "site": ["Ca", "4e", 0.0428, 0.2398, 0.3807]}, "method": {"name": "r²SCAN+rVV10 supercell at one k-point, searched from several starting structures in PBEsol, corrected for its size, and set against HSE06's band edges", "program": "VASP 6.6.1, with our DFT code for the band edges and the permittivity, and pydefect 0.10.1 for the correction", "known_error": "Twenty-four acceptors' levels were 0.26 eV from measured ones on average, and mostly too deep; formation energies were 0.5 eV off for Schottky and Frenkel pairs, nearly all in halides, and a like calculation of neutral oxygen vacancies was 0.8 eV off."}, "notes": ["Only the nearest neighbours are listed, so longer bonds may be left out.", "The remaining notes are on the crystal's structure and ground state.", "Without spin–orbit coupling, the gap in r²SCAN+rVV10 of a compound of Pb, Bi or Po can be far wider than the real one, as it is in PbTe and Bi₂Te₃.", "With spin–orbit coupling a gap in r²SCAN+rVV10 is usually too narrow, so it needn't be nearer the real one than the gap without."], "caution": "Some of these results are doubtful; see the notes after them.", "values": {"stable_charges": null, "transition_levels": null, "formation_energy_with_fermi_level_at_valence_band_top_eV": null, "formation_energy_with_fermi_level_in_mid_gap_eV": null}, "structure": {"cell": {"a": 9.001, "b": 6.67, "c": 7.064, "beta": 101.91}, "sites": [["Ca", "4e", 0.0428, 0.2398, 0.3807], ["Ca", "4e", 0.3574, 0.5064, 0.2185], ["Bi", "4e", 0.2821, 0.5113, 0.688], ["F", "4e", 0.0993, 0.0449, 0.6561]], "relaxed_in": "r²SCAN+rVV10", "starting_structure": "a calculated one from the Alexandria database"}, "ground_state": {"method": "r²SCAN+rVV10", "program": "our DFT code", "energy_above_hull_meV_per_atom": 18, "magnetic_order": "none"}, "notes_on_the_results": {"notes": ["Charges from +1 to −1 were calculated, in a supercell of 48 atoms whose images lie 9.7 Å apart. There, at one mean-value k-point, away from Γ, VASP relaxed nine defect structures with PBEsol, and then, with r²SCAN+rVV10, the best at each charge that the defect held. A relaxation stops, often at its first step in the second functional, once it is predicted to gain under 4 meV more in the first or 8 meV in the second, and that gain is counted. One that runs out of steps may have up to 50 meV left. The size correction (after Kumagai and Oba) uses a static permittivity of 13 to 29 by axis. Of two sites it is on the one that is lowest at a charge of −1, by 0.38 eV in PBEsol. Its other charges were started only there, and on another site its levels may differ.", "The band edges are HSE06's, by our DFT code, 1.6 eV apart. Aligned by the mean electrostatic potential, HSE06's valence-band top lies 0.11 eV below r²SCAN+rVV10's, and its conduction-band bottom level with r²SCAN+rVV10's, whose gap is 1.45 eV with the supercell's settings. These values leave out spin–orbit coupling, which narrows the ground state's gap by 0.42 eV. Unless it is said below, a deep level stays put while those edges move, so its depth changes by that edge's shift.", "The defect's levels aren't settled, since at a charge of +1 the whole cell rearranged. Started from the same rearrangement, the perfect supercell gains nothing that matters in PBEsol, so the rearrangement is the defect's own, and reaches too far for this cell.", "The study goes on without counting those runs of the defect, so none of the numbers below is settled. That leaves no calculated state at a charge of +1, though one there may be stable. It may lie far lower, so any formation energy below may be far too high, and any charge beyond those that were calculated is a guess. As the Fermi level rises through the gap, the defect's charge goes from 0 to −1. (0/−1) lies 0.10 eV above the valence-band top and 1.46 eV below the conduction-band bottom: its hole traps itself on a pair of Bi that were 4.75 Å apart. That comes from the closed shell's own orbital, counted from the band edge, which avoids the self-interaction that spreads such a carrier. This level moves with that edge, so HSE06's shift is no part of its depth.", "At a charge of −1, it has 3 F at 2.16 to 2.19 Å and 2 Bi at 3.18 to 3.27 Å, where Ca had 3 F at 2.27 to 2.31 Å and 2 Bi at 3.24 to 3.27 Å. At a charge of 0 the defect has the trapped hole. It is shared by two Bi, which close from 4.75 to 4.45 Å and hold 37% of its orbital each.", "Formation energy, not settled: 0.40 eV with the Fermi level in mid-gap (1.08 eV at the valence-band top and −0.38 eV at the conduction-band bottom), under the conditions of growth that favour the defect most, with chemical potentials, counted from the elements at 0 K, of −0.90 eV for Li and −1.41 eV for Ca, in equilibrium with solid CaF₂ from the Materials Project, solid Ca₅Bi₃F (structure by analogy), solid Ca₃BiF₄ from our own calculations and solid LiCaBi from the Materials Project. Where the energy is below zero, the defect would form until it had moved the Fermi level. These energies put the crystal 18 meV per atom above its competing phases of other formulas, which is within the functional's error, so it is taken as level with them, which narrows the chemical potentials' range or fixes them.", "At a charge of +1 at least one starting structure didn't settle, or rearranged the whole cell, and is left out.", "These further numbers aren't settled. A state at a charge of +1 isn't counted, since the whole cell rearranged. If it is counted, then by r²SCAN+rVV10's own states, at +1 and −1, without the trapped one, the uncounted state at a charge of +1 misses being stable by 0.17 eV. The distortion that traps the hole costs 0.47 eV, so that its light would peak at 0.99 eV."]}, "run_times": {"this_property": ["Our DFT code, r²SCAN single point (16 atoms, 24 k-points): 14 s on 4 vCPUs (AMD EPYC).", "Our DFT code, r²SCAN single point (16 atoms, 90 k-points): 11 s on 16 vCPUs (AMD EPYC).", "Our DFT code, r²SCAN single point with band energies (16 atoms, 24 k-points, bands at 74 k-points): 17 s on 16 vCPUs (AMD EPYC).", "Our DFT code, r²SCAN single point with band energies, 3 runs (16 atoms): from 17 s (24 k-points, bands at 10 k-points) to 24 s (24 k-points, bands at 22 k-points) on 4 vCPUs (AMD EPYC), summing to 62 s.", "Our DFT code, HSE06 single point with band energies (16 atoms, 40 k-points, bands at 2 k-points): 2.1 min on 32 vCPUs (AMD EPYC).", "Our DFT code, r²SCAN DFPT Γ-point phonons, permittivity and Born charges with their ground state (16 atoms, 36 k-points, 100-point k-mesh for the density and further k-points of its own for the field's response): 2.0 min on 16 vCPUs (AMD EPYC).", "pydefect, finite-size charge corrections, 14 runs: 2 to 4 s each on 4 vCPUs (AMD EPYC), summing to 35 s.", "Its runs, timed or not, include those on the perfect crystal, and any on an element, but not those behind its hull of competing phases."]}}